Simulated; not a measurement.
{"formula": "YZr9O20", "space_group": "P1", "property": "refractive index and optical absorption", "method": {"name": "r²SCAN by independent particles, moved to HSE06's gap, without excitons, local fields, phonons or spin–orbit coupling", "program": "dft", "known_error": "We have no test on magnets, and in our tests on 54 other crystals with direct gaps over 1.2 eV, it missed the refractive index measured below the gap by 3% on average."}, "notes": ["But for a few atoms, the crystal's cell is nearly 10 copies of a smaller one. The smaller cell's bands and phonon branches are folded into this one's zone, so a gap may be direct, or a state or mode lie at Γ, only by that folding.", "The onsets share the error of HSE06's gap. We have no test on such magnets, and in our tests on 44 magnetic insulators of 3d metals HSE06 missed the measured gap by 0.7 eV on average.", "Coordinates of k are in the reciprocal axes of the conventional cell.", "The remaining notes are on the crystal's structure and ground state.", "Where the moments lie on non-metals, the gap in r²SCAN can be far narrower than a hybrid functional's.", "r²SCAN can choose the wrong magnetic order, or give one to a crystal that really has none."], "caution": "Some of these results are doubtful; see the notes after them.", "values": {"refractive_index_at_long_wavelengths": 2.2, "electronic_permittivity": 4.86, "refractive_index_at_589_nm": 2.38, "refractive_index_at_589_nm_by_polarisation": {"at 27° from c": 2.26, "at 51° from a": 2.3, "at 39° from a": 2.57}, "birefringence_at_long_wavelengths": 0.086, "birefringence_at_589_nm": 0.307, "abbe_number": null, "onset_of_direct_absorption_at_1_per_μm_eV": 2.21, "onset_above_band_gap_eV": 0.04, "onset_of_direct_absorption_at_10_per_μm_eV": 6.09, "direct_absorption_at_589_nm_per_μm": 0, "efficiency_of_an_ideal_solar_cell_0.5_μm_thick_by_direct_absorption_percent": 17.5}, "structure": {"cell": {"a": 6.464, "b": 7.267, "c": 8.12, "alpha": 76.77, "beta": 74.65, "gamma": 72.62}, "sites": [["Y", "1a", -0.0026, 0.0008, -0.0001], ["Zr", "1a", 0.1858, 0.3116, 0.6185], ["Zr", "1a", 0.2112, 0.7898, 0.6089], ["Zr", "1a", 0.3905, 0.6051, 0.2002], ["Zr", "1a", 0.4045, 0.0936, 0.1816], ["Zr", "1a", 0.601, 0.3941, 0.7995], ["Zr", "1a", 0.6006, 0.9007, 0.7898], ["Zr", "1a", 0.7851, 0.7031, 0.4004], ["Zr", "1a", 0.8134, 0.1934, 0.3972], ["Zr", "1a", 0.9775, 0.5065, 1.0006], ["O", "1a", 0.0204, 0.6669, 0.1707], ["O", "1a", 0.0776, 0.2283, 0.1443], ["O", "1a", 0.1198, 0.0687, 0.4626], ["O", "1a", 0.2014, 0.6027, 0.4557], ["O", "1a", 0.2366, 0.4705, 0.7799], ["O", "1a", 0.284, 0.0172, 0.7378], ["O", "1a", 0.3276, 0.8816, 0.0677], ["O", "1a", 0.411, 0.4016, 0.0518], ["O", "1a", 0.36, 0.2516, 0.3768], ["O", "1a", 0.4822, 0.8139, 0.3391], ["O", "1a", 0.5268, 0.679, 0.6587], ["O", "1a", 0.5765, 0.228, 0.6266], ["O", "1a", 0.623, 0.0831, 0.9413], ["O", "1a", 0.6684, 0.6289, 0.9438], ["O", "1a", 0.6975, 0.4669, 0.2626], ["O", "1a", 0.7512, 0.0328, 0.2465], ["O", "1a", 0.8262, 0.8791, 0.553], ["O", "1a", 0.8826, 0.4208, 0.5333], ["O", "1a", 0.9184, 0.3029, 0.8509], ["O", "1a", 0.9801, 0.8017, 0.8341]], "relaxed_in": "r²SCAN", "starting_structure": "a calculated one from the Materials Project"}, "ground_state": {"method": "r²SCAN", "program": "dft", "energy_above_hull_meV_per_atom": 70, "magnetic_order": "ferromagnetic", "kind_of_order_is_decided_in_this_method": false}, "notes_on_the_results": {"notes": ["Every transition is moved up by 1.16 eV, which makes the least direct gap 2.21 eV, as in HSE06. The band gap in HSE06 is 2.17 eV, and without phonons nothing is absorbed between the two.", "The transition across r²SCAN's least direct gap, at a point near k = (−0.22, 0.14, 0.45), is weak: its Kane energy 2|p|²/m is 0.02 eV, as a mean over polarisations. No transition at that point up to 3.0 eV higher has a mean Kane energy of 1 eV.", "The polarisations' onsets lie close together: their spread, from where one reaches 1 per μm to where all do, is 0.04 eV.", "Up to 9 eV, the mean ε₂, smoothed, has a peak of 1.5 at 2.8 eV.", "The mean index rises by 0.0179 from 656 to 486 nm, for an Abbe number of 77.0, which doesn't count, since the crystal absorbs at or near those wavelengths.", "The mean indices, the absorption, its onsets and the efficiency are from n and k averaged over the three principal polarisations, whose permittivities are the eigenvalues of the complex tensor. The electronic permittivity is the mean of those eigenvalues in the static limit, and so needn't be the mean index squared.", "Sunlight (AM1.5G) offers 11.2 mA/cm² above the band gap of 2.17 eV, of which a film 500 nm thick on a mirror, with no reflection at its front, absorbs 10.2. With only the radiative loss of a perfect absorber with that gap, a film's efficiency would be 17.5%. That is as uncertain as the absorption near the edge.", "The shift exceeds the gap that it corrects, so the strength of the absorption near the edge is uncertain. Where that absorption is strong, the index is uncertain too, even at long wavelengths. In a magnet one shift for all transitions is crude, and those within an ion's own shell, which colour many such crystals, are missing.", "The remaining notes are on the crystal's structure and ground state.", "The crystal's relaxation moved far from the starting structure.", "The magnetic order is undecided, since the lowest states are too close to rank with confidence."]}, "run_times": {"this_property": ["HSE06 single point with band energies (30 atoms, 24 k-points, bands at 9 k-points, spin-polarised): 3.5 min on 16 vCPUs (AMD EPYC).", "r²SCAN single point with independent-particle optics, 2 runs (30 atoms, 120 k-points, spin-polarised): 3.1 min (1 k-point for the optics, 88 empty bands) and 22 min (130 empty bands) on 16 vCPUs.", "Together these used 7.7 vCPU-hours."]}}